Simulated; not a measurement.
{"formula": "Mn2CrO4", "space_group": "C2/c", "property": "band gap and magnetic moments under pressure", "method": {"name": "r²SCAN+U (U = 1.7 eV on Mn and 1 eV on Cr), from cells of slightly less and more volume with the shape and atoms relaxed, at 0 K", "program": "dft", "known_error": "In our tests of r²SCAN on nine mostly stiff crystals without moments, the gap's dE/d ln V was on average 1.0 eV from the measured one and its dE/dP 7 meV per GPa, though a soft crystal's error per GPa can be many times that, and those tests say nothing of a magnet's slopes."}, "notes": ["The remaining notes are on the crystal's structure and ground state.", "In our tests on oxides, the gap in r²SCAN with a U missed measured ones by 0.5 eV on average, and was about as often too wide as too narrow.", "r²SCAN+U can choose the wrong magnetic order, or give one to a crystal that really has none."], "caution": "Some of these results are doubtful; see the notes after them.", "values": {"gap_slope_with_pressure_meV_per_GPa": -4.7, "gap_slope_with_log_volume_eV": 0.81, "least_direct_gap_slope_with_log_volume_eV": 0.93, "log_moment_slope_with_log_volume": 0.2, "hydrostatic_bulk_modulus_GPa": 171}, "structure": {"cell": {"a": 8.242, "b": 8.425, "c": 5.975, "beta": 132.25}, "sites": [["Mn", "4c", 0.25, 0.25, 0], ["Mn", "4e", 0, 0.3809, 0.25], ["Cr", "4a", 0, 0, 0], ["O", "8f", 0.0181, 0.2354, -0.001], ["O", "8f", 0.2201, 0.0154, 0.954]], "relaxed_in": "r²SCAN+U (U = 1.7 eV on Mn and 1 eV on Cr)", "starting_structure": "a calculated one from the Materials Project"}, "ground_state": {"method": "r²SCAN+U", "program": "dft", "energy_above_hull_meV_per_atom": 7, "band_gap_eV": 1.29, "magnetic_order": "antiferromagnetic"}, "notes_on_the_results": {"notes": ["With 2% less and more volume (steps of 0.02 in ln V), and the shape and atoms relaxed, in the same magnetic order, the pressure changes by +3.57 and −3.27 GPa, which is a bulk modulus of 171 GPa. Each 1% of volume changes a by 0.38%, b by 0.26% and c by 0.38%, and the angles too.", "The r²SCAN+U gap changes by −16 meV when squeezed and by +16 meV when stretched, so dE/d ln V is 0.81 eV and dE/dP is −4.7 meV per GPa.", "The least direct gap changes by −19 meV when squeezed and by +18 meV when stretched, so its dE/d ln V is 0.93 eV and its dE/dP is −5.5 meV per GPa.", "The integral of the spin density's size, which is 1.70 μB per atom, changes by −0.41% when squeezed and by +0.41% when stretched, so d ln m/d ln V is 0.20.", "A slope of under 1 eV in the volume is within the method's error, so even its sign is unsure."]}, "run_times": {"this_property": ["r²SCAN+U relaxation in a fixed cell, 7 runs (14 atoms, 252 k-points, spin-polarised): from 47 s (2 steps) to 2.2 min (5 steps) on 16 vCPUs (AMD EPYC), summing to 10 min.", "r²SCAN+U single point with band energies, 3 runs (14 atoms, 252 k-points, bands at 122 k-points, spin-polarised): 39 to 50 s each on 16 vCPUs (AMD EPYC), summing to 2.2 min.", "Together these used 3.3 vCPU-hours."]}}